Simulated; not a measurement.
{"formula": "Na3CeCr2Se6", "space_group": "C2/m", "property": "magnetic ground state among collinear orders", "method": {"name": "r²SCAN", "program": "dft", "known_error": "On compounds of Ce, Yb and the actinides in our tests, it told rightly whether a magnet has a net moment or is an antiferromagnet in 29 of 41, and gave moments to 30 of 43 that have no magnetic order. Its competing phases and elements may have used any of our builds. Put on one zero, their energies agreed within 0.13 meV per atom in nine of ten, but about one magnetic run in fifty ended in another state."}, "notes": ["The moments are spins alone, and a site's is that within a sphere whose radius is about 0.4 of its atom's shortest bond.", "A label such as Se1 counts that element's sites, in the structure's order.", "The polarisation is averaged over about 0.1 eV.", "r²SCAN leaves the 4f electron of trivalent Ce at the Fermi level, which can make an insulator a metal. A partly filled 4f shell has several states in r²SCAN, and a calculation can end in one that is up to 0.1 eV per atom above the lowest.", "Without a U, r²SCAN can turn an insulating sulfide or selenide with moments into a metal, as r²SCAN did GaV₄S₈ in our tests, though most such metals had no gap in HSE06 either.", "r²SCAN can give a metal moments that are too large, or that the real one lacks, and can choose the wrong order.", "The moment on Ce is the spin alone, without the orbital moment, which opposes the spin and is usually larger."], "caution": "Some of these results are doubtful; see the notes after them.", "structure": {"cell": {"a": 6.786, "b": 11.791, "c": 7.298, "beta": 108.51}, "sites": [["Na", "2a", 0, 0, 0], ["Na", "4g", 0, 0.3409, 0], ["Ce", "2d", 0, 0.5, 0.5], ["Cr", "4h", 0, 0.1678, 0.5], ["Se", "4i", 0.2037, 0, 0.7152], ["Se", "8j", 0.2423, 0.1848, 0.2856]], "relaxed_in": "r²SCAN", "starting_structure": "a calculated one from the Alexandria database"}, "values": {"magnetic_order": "ferromagnetic", "kind_of_order_is_decided_in_this_method": false, "net_moment_μB_per_formula_unit": 7.0, "magnetisation_T": 0.29, "site_moments_μB": {"Ce": 0.98, "Cr": 3.02, "Se1": -0.08, "Se2": -0.08}, "spin_polarisation_at_fermi_level_percent": 100, "whole_band_gap_of_the_insulating_spin_eV": 2.18, "list_of_orders": [{"order": "parallel spins", "energy_meV_per_magnetic_atom": 0}, {"order": "spins opposed in none of the Cr–Cr pairs at 3.91 Å, none at 3.96 Å, all at 7.27 Å and none of the Ce–Cr pairs at 3.92 Å", "energy_meV_per_magnetic_atom": 2.8}, {"order": "Ce opposed to Cr (spins opposed in none of the Cr–Cr pairs at 3.91 Å, none at 3.96 Å, none at 7.27 Å and all of the Ce–Cr pairs at 3.92 Å)", "energy_meV_per_magnetic_atom": 10.0}, {"order": "spins opposed in all of the Cr–Cr pairs at 3.91 Å, none at 3.96 Å, all at 7.27 Å and 1/3 of the Ce–Cr pairs at 3.92 Å", "energy_meV_per_magnetic_atom": 18.6}]}, "ground_state": {"method": "r²SCAN", "program": "dft", "energy_above_hull_meV_per_atom": 54}, "notes_on_the_results": {"notes": ["By their coarse meshes of k-points, the list's energies can be several meV off.", "The magnetic order is undecided, since the lowest states are too close to rank with confidence. One of them has opposed spins and no net moment, and the values are for another.", "This is the lowest state found from 17 collinear starts. The list's distances and energies, per Ce or Cr atom, are from rougher runs with fewer k-points, on the structure relaxed from parallel spins. With the full k-points, and relaxed only where that promised a gain, the best other state lies 2.1 meV per Ce or Cr atom higher. The list leaves out further states, from +10.4 up.", "The ground state's Fermi level lies about 0.1 eV above a gap of about 1.1 eV, with 1 electron between them for every 12 atoms. It is a half-metal, with its gap in the minority spin."]}}